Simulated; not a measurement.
{"formula": "Ca3Al2O6", "space_group": "I4/mmm", "property": "electric field gradients and quadrupole couplings", "method": {"name": "r²SCAN", "program": "dft", "known_error": "In our tests on 74 crystals, 83 quadrupole couplings of various elements lay typically 10% from the measured ones, and within 25% four times in five, though small ones can be far off."}, "notes": ["The gradients are for atoms at rest. Vzz is the tensor's principal value of largest size. A coupling is the size of eQVzz/h, for the isotope's tabulated quadrupole moment Q (Stone, IAEA, INDC(NDS)-0833, 2021). A site's number counts its element's sites in the structure's order.", "The remaining notes are on the crystal's structure and ground state.", "The gap in r²SCAN is typically 20 to 30% too narrow, by our tests."], "values": {"sites": {"Ca1": {"Vzz_1e21_V_per_m2": -3.01, "asymmetry": 0.0, "isotope": "43Ca", "quadrupole_coupling_size_MHz": 2.97, "highest_NQR_line_MHz": 0.637}, "Ca2": {"Vzz_1e21_V_per_m2": -2.9, "asymmetry": 0.0, "isotope": "43Ca", "quadrupole_coupling_size_MHz": 2.86, "highest_NQR_line_MHz": 0.612}, "Al": {"Vzz_1e21_V_per_m2": 1.12, "asymmetry": 0.0, "Vzz_axis": "along c (towards a neighbouring O)", "isotope": "27Al", "quadrupole_coupling_size_MHz": 3.98, "highest_NQR_line_MHz": 1.19}, "O1": {"Vzz_1e21_V_per_m2": -0.113, "asymmetry": 0.0, "isotope": "17O", "quadrupole_coupling_size_MHz": 0.07, "highest_NQR_line_MHz": 0.021}, "O2": {"Vzz_1e21_V_per_m2": -5.62, "asymmetry": 0.54, "isotope": "17O", "quadrupole_coupling_size_MHz": 3.48, "highest_NQR_line_MHz": 0.992}}}, "structure": {"cell": {"a": 3.655, "c": 18.892}, "sites": [["Ca", "2a", 0, 0, 0], ["Ca", "4e", 0, 0, 0.1829], ["Al", "4e", 0, 0, 0.3975], ["O", "4e", 0, 0, 0.3031], ["O", "8g", 0, 0.5, 0.0832]], "relaxed_in": "r²SCAN", "starting_structure": "a calculated one from the Open Quantum Materials Database"}, "ground_state": {"method": "r²SCAN", "program": "dft", "energy_above_hull_meV_per_atom": 42, "magnetic_order": "none"}, "notes_on_the_results": {"notes": ["By Löwdin's projections, Al's p orbital along the axis of Vzz holds 0.43 electrons, and the two across it 0.47 each on average. These counts move charge from anions to cations, so they compare only between sites with like neighbours, and to about 0.03 electron. In our tests an imbalance of under 0.2 electron followed the gradient poorly."]}, "run_times": {"this_property": ["r²SCAN single point with electric field gradients (11 atoms, 288 k-points): 7 s on 4 vCPUs (AMD EPYC).", "r²SCAN single point (11 atoms, 288 k-points): 9 s on 4 vCPUs (AMD EPYC).", "Together these used 64 vCPU-seconds."]}}